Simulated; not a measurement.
{"formula": "Zr3Ga3Al", "space_group": "C2/m", "property": "electric field gradients and quadrupole couplings", "method": {"name": "r²SCAN", "program": "dft", "known_error": "In our tests on 74 crystals, 83 quadrupole couplings of various elements lay typically 10% from the measured ones, and within 25% four times in five, though small ones can be far off."}, "notes": ["The gradients are for atoms at rest. Vzz is the tensor's principal value of largest size. A coupling is the size of eQVzz/h, for the isotope's tabulated quadrupole moment Q (Stone, IAEA, INDC(NDS)-0833, 2021). A site's number counts its element's sites in the structure's order."], "caution": "Some of these results are doubtful; see the notes after them.", "values": {"sites": {"Zr1": {"Vzz_1e21_V_per_m2": -4.93, "asymmetry": 0.0, "isotope": "91Zr", "quadrupole_coupling_size_MHz": 21.0, "highest_NQR_line_MHz": 6.3}, "Zr2": {"Vzz_1e21_V_per_m2": 1.66, "asymmetry": 0.63, "isotope": "91Zr", "quadrupole_coupling_size_MHz": 7.04, "highest_NQR_line_MHz": 1.98}, "Zr3": {"Vzz_1e21_V_per_m2": -2.85, "asymmetry": 0.36, "isotope": "91Zr", "quadrupole_coupling_size_MHz": 12.1, "highest_NQR_line_MHz": 3.55}, "Ga1": {"Vzz_1e21_V_per_m2": 6.67, "asymmetry": 0.06, "isotope": "69Ga", "quadrupole_coupling_size_MHz": 27.6, "highest_NQR_line_MHz": 13.8}, "Ga2": {"Vzz_1e21_V_per_m2": 2.4, "asymmetry": 0.99, "isotope": "69Ga", "quadrupole_coupling_size_MHz": 9.92, "highest_NQR_line_MHz": 5.71}, "Ga3": {"Vzz_1e21_V_per_m2": -2.24, "asymmetry": 0.57, "isotope": "69Ga", "quadrupole_coupling_size_MHz": 9.25, "highest_NQR_line_MHz": 4.87}, "Al": {"Vzz_1e21_V_per_m2": 1.52, "asymmetry": 0.46, "Vzz_axis": "at 65° to its shortest bond (to Ga)", "isotope": "27Al", "quadrupole_coupling_size_MHz": 5.38, "highest_NQR_line_MHz": 1.56}}}, "structure": {"cell": {"a": 10.323, "b": 3.971, "c": 13.409, "beta": 108.95}, "sites": [["Zr", "4i", 0.0112, 0, 0.3736], ["Zr", "4i", 0.1104, 0, 0.9247], ["Zr", "4i", 0.2402, 0, 0.2264], ["Ga", "4i", 0.3716, 0, 0.4575], ["Ga", "4i", 0.3859, 0, 0.9249], ["Ga", "4i", 0.4869, 0, 0.7772], ["Al", "4i", 0.2709, 0, 0.6175]], "relaxed_in": "r²SCAN", "starting_structure": "a calculated one from the Alexandria database"}, "ground_state": {"method": "r²SCAN", "program": "dft", "energy_above_hull_meV_per_atom": 15, "magnetic_order": "none"}, "notes_on_the_results": {"notes": ["By Löwdin's projections, Al's p orbital along the axis of Vzz holds 0.70 electrons, and the two across it 0.78 each on average. These counts move charge from anions to cations, so they compare only between sites with like neighbours, and to about 0.03 electron. In our tests an imbalance of under 0.2 electron followed the gradient poorly.", "At Zr1, Zr2, Zr3, Ga1, Ga2 and Ga3, a coarser mesh of k-points may change the gradient by up to a quarter, or by 0.04 × 10²¹ V/m² where it is small.", "Where the asymmetry is near 1, Vzz's sign and axis say little."]}, "run_times": {"this_property": ["r²SCAN single point with electric field gradients, 2 runs (14 atoms): 15 s (405 k-points) and 24 s (800 k-points) on 16 vCPUs (AMD EPYC).", "r²SCAN single point (14 atoms, 405 k-points): 24 s on 16 vCPUs (AMD EPYC).", "Together these used 17 vCPU-minutes."]}}